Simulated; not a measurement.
{"formula": "Y3ScP4", "space_group": "P2/c", "property": "plasma frequency and Fermi velocity", "method": {"name": "r²SCAN", "program": "The DFT code and BoltzTraP2 26.3.1", "known_error": "In our tests on 28 metals, its plasma frequencies missed the measured ones by 13% in the median and were mostly too high, most of all in the magnets Fe and FeSn, at 1.7 and 2.6 times the measured."}, "notes": ["The sums over the Fermi surface are at 300 K, without spin–orbit coupling. The plasma frequency is Drude's, unscreened. All electrons are taken to have one mean free path λ, which isn't calculated. Correlations that make electrons heavier are left out."], "caution": "Some of these results are doubtful; see the notes after them.", "structure": {"cell": {"a": 6.853, "b": 7.919, "c": 6.859, "beta": 109.47}, "sites": [["Y", "2e", 0, 0.1238, 0.25], ["Y", "2e", 0, 0.6268, 0.25], ["Y", "2f", 0.5, 0.3735, 0.25], ["Sc", "2f", 0.5, 0.8765, 0.25], ["P", "4g", 0.2543, 0.3696, 0.5054], ["P", "4g", 0.2606, 0.1193, 0.9994]], "relaxed_in": "r²SCAN", "starting_structure": "a calculated one from the Alexandria database"}, "values": {"plasma_frequency_eV": 1.8, "rms_fermi_velocity_1e5_m_per_s": 5.78, "resistivity_times_mean_free_path_1e-16_ohm_m2": 91.7, "lowest_plasma_frequency_eV": 1.72, "highest_plasma_frequency_eV": 1.93, "resistivity_times_mean_free_path_along_best_axis_1e-16_ohm_m2": 81.1, "resistivity_times_mean_free_path_along_worst_axis_1e-16_ohm_m2": 98.3}, "ground_state": {"method": "r²SCAN", "program": "dft", "energy_above_hull_meV_per_atom": 22, "magnetic_order": "none"}, "notes_on_the_results": {"notes": ["The plasma frequency is 1.93 eV along [10−1], 1.73 along [101] and 1.72 along b, with a root mean square of 1.80. On their own k-mesh, these sums have 0.081 states per eV and atom at the Fermi level.", "The resistivity times λ is 81.1 × 10⁻¹⁶ Ω m² along [10−1], 97.9 along [101] and 98.3 along b, with a harmonic mean of 91.7.", "These figures aren't quite converged: between the two densest k-meshes that were used, the lowest, the middle and the highest plasma frequency differ by 0.07, 0.07 and 0.04 eV, and their root mean square by 3%.", "A check of the slopes at some points suggests that the interpolation makes the plasma frequency about 6% too low."]}, "run_times": {"this_property": ["r²SCAN single point with band energies, 20 runs (16 atoms, 128 k-points): from 13 s (bands at 72 k-points) to 2.3 min (bands at 1,303 k-points) on 16 vCPUs, summing to 17 min.", "BoltzTraP2, band interpolation and Boltzmann transport, 4 runs (16 atoms): from 5 s (6 bands, 72 irreducible k-points) to 11 s (7 bands, 1,262 irreducible k-points) on 4 vCPUs (AMD EPYC), summing to 27 s.", "BoltzTraP2, band interpolation and Boltzmann transport, 2 runs (16 atoms, 7 bands): 35 s (3,758 irreducible k-points) and 5.3 min (10,422 irreducible k-points) on 32 vCPUs.", "Together these used 7.6 vCPU-hours."]}}